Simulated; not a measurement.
{"formula": "Li2LaCeSe4", "space_group": "P2/m", "property": "relaxed structure and formation energy", "method": {"name": "r²SCAN+rVV10", "program": "dft"}, "notes": ["A learned potential took the relaxation's first steps, and DFT finished it. No distortion of lower symmetry was looked for, except any that an order of spins or orbitals brings, so the crystal may be unstable against one.", "The hull is built from a list of measured and predicted phases of these elements, in the same method. Most of those were relaxed by a learned potential and then loosely by DFT, which in a few left the potential's cell as it was.", "A label such as Li1 counts that element's sites, in the structure's order.", "The formation energy is relative to bcc Li, double hcp La, fcc Ce and trigonal Se.", "Our list of phases has no other structure of this formula, so none was compared.", "r²SCAN leaves the 4f electron of trivalent Ce at the Fermi level, which can make an insulator a metal. A partly filled 4f shell has several states in r²SCAN, and a calculation can end in one that is up to 0.1 eV per atom above the lowest.", "Beside the open 4f shell of trivalent Ce, Eu or Yb, the gap in r²SCAN+rVV10 usually opens at the 4f levels, and was 4 to 8 times too narrow in our tests on five oxides.", "r²SCAN+rVV10 can choose the wrong magnetic order, or give one to a crystal that really has none.", "The moment on Ce is the spin alone, without the orbital moment, which opposes the spin and is usually larger."], "caution": "Some of these results are doubtful; see the notes after them.", "structure": {"cell": {"a": 6.904, "b": 4.257, "c": 7.376, "beta": 110.89}, "sites": [["Li", "1a", 0, 0, 0], ["Li", "1f", 0, 0.5, 0.5], ["La", "1e", 0.5, 0.5, 0], ["Ce", "1g", 0.5, 0, 0.5], ["Se", "2m", 0.2385, 0, 0.7435], ["Se", "2n", 0.2393, 0.5, 0.2488]], "relaxed_in": "r²SCAN+rVV10", "before_relaxation": {"source": "a calculated one from the Alexandria database", "space_group": "P2/m", "cell": {"a": 6.942, "b": 4.269, "c": 7.392, "beta": 110.76}, "sites": [["Li", "1a", 0, 0, 0], ["Li", "1f", 0, 0.5, 0.5], ["La", "1e", 0.5, 0.5, 0], ["Ce", "1g", 0.5, 0, 0.5], ["Se", "2m", 0.2396, 0, 0.743], ["Se", "2n", 0.2407, 0.5, 0.2507]]}}, "values": {"formation_energy_eV_per_atom": -1.932, "energy_above_hull_meV_per_atom": 36, "cohesive_energy_eV_per_atom": 4.76, "band_gap_eV": 0.71, "gap_is_direct": true, "least_direct_gap_eV": 0.71, "density_g_per_cm3": 4.99, "volume_Å3_per_atom": 25.32, "magnetic_order": "ferromagnetic", "kind_of_order_is_decided_in_this_method": false, "net_moment_μB_per_formula_unit": 1.0, "dimensions_of_bonding": 3, "is_polar": false, "nearest_neighbours_Å": {"Li–Se": 2.89, "Ce–Se": 2.97, "La–Se": 2.99}, "neighbours": {"Li1": "6 Se (4 at 2.91 and 2 at 2.92 Å) [LiSe₆ octahedron, angles 85 to 95°]", "Li2": "6 Se at 2.89 Å [LiSe₆ octahedron, angles 85 to 95°]", "La": "6 Se at 2.99 Å [LaSe₆ octahedron]", "Ce": "6 Se at 2.97 Å [CeSe₆ octahedron]", "Se1": "3 Li (2 at 2.89 and 1 at 2.92 Å), 1 Ce at 2.97 Å and 2 La at 2.99 Å", "Se2": "3 Li (1 at 2.89 and 2 at 2.91 Å), 2 Ce at 2.97 Å and 1 La at 2.99 Å"}, "lowest_mixture_of_other_formulas": [{"formula": "LaCeSe3", "space_group": "Pnma", "share_of_atoms": 0.625, "formation_energy_eV_per_atom": -2.297, "structure_is_from": "Alexandria"}, {"formula": "Li2Se", "space_group": "Fm-3m", "share_of_atoms": 0.375, "formation_energy_eV_per_atom": -1.42, "structure_is_from": "the Materials Project"}], "energy_above_that_mixture_meV_per_atom": 36}, "notes_on_the_results": {"notes": ["Another state ties with parallel spins, which are shown by convention.", "The lowest orders that were compared lie within 1 meV per magnetic atom of each other, so in this method the crystal would order only below about 10 K, if at all, unless other pairs of spins couple more strongly.", "Through its 6 Se, Li1 shares edges with 6 Li, 4 La and 2 Ce, and corners with 6 Ce. Through its 6 Se, Li2 shares edges with 6 Li, 2 La and 4 Ce, and corners with 6 La. Through its 6 Se, La shares edges with 6 Li, 2 La and 4 Ce, and corners with 6 Li. Through its 6 Se, Ce shares edges with 6 Li, 4 La and 2 Ce, and corners with 6 Li.", "The magnetic order is undecided, since the lowest states are too close to rank with confidence.", "The gap depends on the order: in r²SCAN+rVV10 and on the same k-points, another state, with opposed spins and no net moment, has a gap that is 0.08 eV wider.", "The band gap is direct, at the zone-boundary point k = (0.5, 0.5, −0.5). Both edges of the gap belong to the majority spin. The valence bands are as high at the zone-boundary point k = (0, 0.5, 0.5), to within 0.01 eV. Here k is in the reciprocal axes of the conventional cell."], "on_the_method": {"known_error": "On compounds with a large volume per atom in our tests, it missed measured formation enthalpies by 0.06 eV per atom and volumes by 1.7% on average. Its competing phases and elements may have used any of our builds. Put on one zero, their energies agreed within 0.13 meV per atom in nine of ten, but about one magnetic run in fifty ended in another state."}}, "run_times": {"relaxation_and_ground_state": ["The learned potential PET-MAD, first guess at the structure, which DFT may not use (8 atoms): 11 s on 4 vCPUs (AMD EPYC).", "r²SCAN+rVV10 single point, 4 runs (8 atoms, spin-polarised): from 23 s (112 k-points, light settings) to 40 s (48 k-points) on 4 vCPUs (AMD EPYC), summing to 2.2 min.", "r²SCAN+rVV10 single point, 11 runs (spin-polarised): from 13 s (16 atoms, 48 k-points, light settings) to 58 s (8 atoms, 210 k-points) on 16 vCPUs, summing to 5.6 min.", "r²SCAN+rVV10 relaxation (8 atoms, 96 k-points, spin-polarised, 6 steps): 43 s on 16 vCPUs (AMD EPYC).", "r²SCAN+rVV10 single point (8 atoms, 96 k-points, light settings): 6 s on 4 vCPUs (AMD EPYC).", "r²SCAN+rVV10 single point with band energies, 2 runs (8 atoms, 210 k-points, spin-polarised): 38 s (bands at 54 k-points) and 68 s (bands at 209 k-points) on 16 vCPUs.", "Together these used 2.3 vCPU-hours."]}}